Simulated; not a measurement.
{"formula": "Mn3GaN", "space_group": "Pm-3m", "property": "Bader charges", "method": {"name": "r²SCAN, with Bader's analysis of the density", "program": "our DFT code", "known_error": "In our tests on over 100 crystals, our DFT code's and VASP's mean charges of an element differed by 0.01 e in the median, and by about 0.3 e at most, in perchlorates, where our DFT code's match a calculation with all the electrons."}, "notes": ["A Bader charge is not an oxidation state: in a salt it's usually smaller, and in an alloy it also counts how the atoms share the space.", "Our own script averages the atoms' charges, and gives any maximum of the density on a bond between two like atoms of a non-metal or metalloid to those atoms.", "Electrons between the atoms, as in an electride, count as an atom's unless the density has a maximum there.", "The remaining notes are on the crystal's structure and ground state.", "r²SCAN can give a metal moments that are too large, or that the real one lacks, and can choose the wrong order.", "r²SCAN's large moments on Mn made several metals' volumes over 5% too large in our tests."], "caution": "The crystal's structure or ground state is in some doubt; see the notes after the results.", "values": {"mean_charges_e": {"Mn": 0.77, "Ga": -0.64, "N": -1.67}, "mean_basin_volumes_Å3": {"Mn": 11.6, "Ga": 18.9, "N": 9.9}}, "structure": {"cell": {"a": 3.993}, "sites": [["Mn", "3c", 0, 0.5, 0.5], ["Ga", "1a", 0, 0, 0], ["N", "1b", 0.5, 0.5, 0.5]], "relaxed_in": "r²SCAN", "starting_structure": "a measured one from the Crystallography Open Database"}, "ground_state": {"method": "r²SCAN", "program": "our DFT code", "energy_above_hull_meV_per_atom": 0, "magnetic_order": "ferrimagnetic"}, "notes_on_the_results": {"notes": ["The remaining notes are on the crystal's structure and ground state.", "Its volume ends 8% larger than in the measured structure from which it began, which is beyond the usual error.", "A non-collinear magnetic order, of which none was calculated, is likely to be lower."]}, "run_times": {"this_property": ["Our DFT code, r²SCAN single point with Bader charges (5 atoms, 1,372 k-points, spin-polarised): 43 s on 4 vCPUs (Intel Xeon)."]}}